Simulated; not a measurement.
{"material": "amorphous Co₅₃Hf₁₈Ni₁₇Fe₁₂", "nominal_atomic_percent": {"Co": 53.0, "Fe": 12.0, "Hf": 18.0, "Ni": 17.0}, "how_its_cells_were_made": "The learned potential PET-OMat-S 1.0 cooled 4 melts of about 100 atoms (starting temperature 1700 to 1900 K) at 15 to 41 K/ps, with its pressure corrected to DFT's, to 45% of their starting temperature, and then to 300 K in a few ps. VASP, in r²SCAN at one k-point, with collinear spin from a ferromagnetic start, then relaxed each glass's atoms and volume at 0 K. So fast a quench leaves more disorder than a real glass has, and the composition may really crystallise or unmix.", "cell": "Number 2 of 4. One cell's values scatter about the glass's.", "atoms_in_the_cell": {"Co": 54, "Fe": 12, "Hf": 18, "Ni": 17}, "structure": {"method": "A learned potential's quench, relaxed in r²SCAN by VASP.", "cubic_cell_side_angstrom": 10.866, "positions_angstrom": {"Co": [[2.11, 1.95, 5.7], [8.83, 0.4, 1.23], [2.44, 3.82, 7.13], [10.71, 4.84, 4.1], [7.72, 9.82, 2.77], [4.1, 4.77, 3.66], [6.12, 9.35, 0.42], [2.58, 5.81, 8.39], [9.5, 1.51, 5.64], [7.74, 0.58, 9.71], [6.32, 9.24, 8.95], [8.25, 0.99, 3.86], [4.57, 7.04, 3.46], [1.54, 5.17, 0.02], [1.98, 1.03, 10.52], [10.53, 4.02, 1.52], [2.04, 6.7, 4.13], [1.79, 2.82, 1.22], [10.26, 10.81, 3.16], [0.72, 8.92, 3.75], [8.8, 5.48, 2.97], [0.71, 5.81, 6.31], [4.1, 0.26, 3.19], [9.68, 8.69, 2.21], [7.12, 2.19, 5.91], [2.57, 8.16, 7.88], [5.42, 4.24, 10.37], [3.6, 4.16, 1.23], [7.24, 6.66, 7.42], [9.26, 0.2, 7.53], [7.43, 4.78, 0.86], [0.39, 2.86, 10.17], [3.25, 2.49, 3.41], [6.34, 8.72, 6.64], [5.69, 3.36, 1.86], [3.21, 6.11, 6.12], [10.29, 7.07, 4.46], [1.76, 4.56, 2.66], [5.73, 2.26, 3.84], [2.25, 10.41, 6.78], [10.74, 1.56, 1.24], [0.18, 10.7, 5.79], [8.25, 9.11, 7.79], [0.63, 4.27, 8.41], [4.09, 0.7, 5.55], [2.06, 0.64, 2.1], [3.63, 10.16, 0.8], [6.69, 2.42, 10.69], [6.49, 8.06, 4.57], [8.8, 6.66, 0.72], [5.28, 9.24, 2.78], [2.5, 10.2, 9.14], [4.2, 8.67, 9.71], [2.91, 6.38, 1.8]], "Fe": [[1.05, 8.18, 6.0], [6.59, 4.82, 3.79], [2.07, 4.25, 4.89], [8.16, 6.33, 5.16], [4.46, 7.9, 1.05], [3.86, 6.02, 10.28], [2.03, 10.83, 4.34], [2.15, 7.7, 10.35], [5.28, 5.66, 1.58], [8.79, 3.79, 5.1], [5.52, 6.18, 5.68], [7.02, 4.44, 6.64]], "Hf": [[7.19, 7.39, 2.31], [4.96, 0.57, 9.66], [9.02, 9.22, 5.11], [4.63, 3.35, 5.93], [3.77, 8.74, 5.3], [6.23, 0.68, 1.7], [6.28, 10.7, 4.88], [9.77, 5.03, 10.09], [6.44, 6.8, 10.07], [0.41, 2.28, 3.75], [0.7, 9.82, 0.8], [0.84, 1.51, 7.93], [8.32, 2.94, 2.43], [3.13, 3.31, 9.57], [8.69, 2.62, 8.13], [8.58, 9.15, 10.65], [0.09, 9.29, 8.4], [0.32, 6.65, 1.97]], "Ni": [[9.7, 7.41, 6.83], [8.96, 2.61, 10.8], [4.78, 7.37, 7.77], [2.78, 8.83, 2.65], [3.51, 1.45, 7.74], [5.0, 5.03, 8.07], [4.0, 1.78, 0.95], [6.66, 0.38, 7.48], [10.18, 0.59, 9.91], [5.9, 2.71, 8.28], [7.4, 4.61, 9.06], [10.67, 7.67, 10.59], [0.46, 6.69, 8.55], [8.89, 7.16, 9.04], [9.36, 5.12, 7.35], [4.47, 9.96, 7.52], [0.04, 3.45, 6.23]]}}, "density": {"method": "The volume that VASP's r²SCAN gave after the learned potential's quench.", "known_error": "Against 31 measured amorphous metals it was 3% high on average, and its root-mean-square error in a change was 9%.", "g_per_cm3": 10.4}}